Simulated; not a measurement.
{"formula": "CeCuOTe", "space_group": "P2_1/m", "property": "Bader charges", "method": {"name": "r²SCAN, with Bader's analysis of the density", "program": "our DFT code", "known_error": "In our tests on over 100 crystals, our DFT code's and VASP's mean charges of an element differed by 0.01 e in the median, and by about 0.3 e at most, in perchlorates, where our DFT code's match a calculation with all the electrons."}, "notes": ["A Bader charge is not an oxidation state: in a salt it's usually smaller, and in an alloy it also counts how the atoms share the space.", "Our own script averages the atoms' charges, and gives any maximum of the density on a bond between two like atoms of a non-metal or metalloid to those atoms.", "The values leave out spin–orbit coupling.", "The remaining notes are on the crystal's structure and ground state.", "r²SCAN leaves the 4f electron of trivalent Ce at the Fermi level, which can make an insulator a metal. A partly filled 4f shell has several states in r²SCAN, and a calculation can end in one that is up to 0.1 eV per atom above the lowest.", "Beside the open 4f shell of trivalent Ce, Eu or Yb, the gap in r²SCAN usually opens at the 4f levels, and was 4 to 8 times too narrow in our tests on five oxides.", "r²SCAN can choose the wrong magnetic order, or give one to a crystal that really has none."], "caution": "The crystal's structure or ground state is in some doubt; see the notes after the results.", "structure": {"cell": {"a": 4.149, "b": 4.136, "c": 9.338, "beta": 91.48}, "sites": [["Ce", "2e", 0.2372, 0.25, 0.3752], ["Cu", "2e", 0.7878, 0.25, 0.0011], ["O", "2e", 0.7503, 0.25, 0.4983], ["Te", "2e", 0.2685, 0.25, 0.8245]], "relaxed_in": "r²SCAN", "starting_structure": "a calculated one from the Materials Project"}, "values": {"mean_charges_e": {"Ce": 1.99, "Cu": 0.22, "O": -1.34, "Te": -0.87}, "mean_basin_volumes_Å3": {"Ce": 19.3, "Cu": 14.6, "O": 13.3, "Te": 32.9}}, "ground_state": {"method": "r²SCAN", "program": "our DFT code", "energy_above_hull_meV_per_atom": 14, "magnetic_order": "ferromagnetic", "kind_of_order_is_decided_in_this_method": false}, "notes_on_the_results": {"notes": ["The remaining notes are on the crystal's structure and ground state.", "The crystal's relaxation began in space group P4/nmm with 8 atoms in the primitive cell, and didn't keep that symmetry.", "The magnetic order is undecided, since an order that lay near or below parallel spins in rougher runs has no final run on this structure."]}, "run_times": {"this_property": ["Our DFT code, r²SCAN single point with Bader charges (16 atoms, 126 k-points, spin-polarised): 6.0 min on 16 vCPUs (AMD EPYC)."]}}